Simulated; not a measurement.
{"formula": "ScTaCo2Bi2", "space_group": "Pmn2_1", "property": "electric field gradients and quadrupole couplings", "method": {"name": "r²SCAN", "program": "dft", "known_error": "In our tests on 74 crystals, 83 quadrupole couplings of various elements lay typically 10% from the measured ones, and within 25% four times in five, though small ones can be far off."}, "notes": ["The gradients are for atoms at rest. Vzz is the tensor's principal value of largest size. A coupling is the size of eQVzz/h, for the isotope's tabulated quadrupole moment Q (Stone, IAEA, INDC(NDS)-0833, 2021, and for Bi arXiv:2503.19488). A site's number counts its element's sites in the structure's order. The gradients are calculated with harder PAW data than usual, which can change the gradients at elements other than Bi by about a tenth.", "Spin–orbit coupling is left out, which can move the gradients at and beside Ta and Bi. In our tests it moved some heavy elements' by next to nothing, and Bi's in Bi₂Se₃ by over half.", "The remaining notes are on the crystal's structure and ground state.", "r²SCAN puts the magnetic metals Cr, Fe and Co too low in energy beside many of their compounds, so one that has been made can seem unstable, most of all where that element is among its competing phases."], "caution": "Some of these results are doubtful; see the notes after them.", "structure": {"cell": {"a": 4.31, "b": 8.635, "c": 6.106}, "sites": [["Sc", "2a", 0, 0.1238, 0], ["Ta", "2a", 0, 0.6238, 0.0264], ["Co", "2a", 0, 0.3881, 0.2828], ["Co", "2a", 0, 0.8576, 0.2454], ["Bi", "2a", 0, 0.1224, 0.5001], ["Bi", "2a", 0, 0.6295, 0.5294]], "relaxed_in": "r²SCAN", "starting_structure": "a calculated one from the Open Quantum Materials Database"}, "values": {"sites": {"Sc": {"Vzz_1e21_V_per_m2": 1.13, "asymmetry": 0.08, "isotope": "45Sc", "quadrupole_coupling_size_MHz": 6.0, "highest_NQR_line_MHz": 1.28}, "Ta": {"Vzz_1e21_V_per_m2": -3.14, "asymmetry": 0.46, "isotope": "181Ta", "quadrupole_coupling_size_MHz": 241, "highest_NQR_line_MHz": 50.5}, "Co1": {"Vzz_1e21_V_per_m2": -2.3, "asymmetry": 0.53, "isotope": "59Co", "quadrupole_coupling_size_MHz": 23.3, "highest_NQR_line_MHz": 4.85}, "Co2": {"Vzz_1e21_V_per_m2": 4.61, "asymmetry": 0.5, "isotope": "59Co", "quadrupole_coupling_size_MHz": 46.8, "highest_NQR_line_MHz": 9.77}, "Bi1": {"Vzz_1e21_V_per_m2": 6.34, "asymmetry": 0.98, "isotope": "209Bi", "quadrupole_coupling_size_MHz": 64.7, "highest_NQR_line_MHz": 9.9}, "Bi2": {"Vzz_1e21_V_per_m2": -5.04, "asymmetry": 0.81, "Vzz_axis": "at 50° to its shortest bond (to Co)", "isotope": "209Bi", "quadrupole_coupling_size_MHz": 51.4, "highest_NQR_line_MHz": 8.1}}}, "ground_state": {"method": "r²SCAN", "program": "dft", "energy_above_hull_meV_per_atom": 130, "magnetic_order": "none"}, "notes_on_the_results": {"notes": ["By Löwdin's projections, Bi1's p orbital along the axis of Vzz holds 1.26 electrons, and the two across it 1.27 each on average; Bi2's p orbital along the axis of Vzz holds 1.24 electrons, and the two across it 1.23 each on average. These counts move charge from anions to cations, so they compare only between sites with like neighbours, and to about 0.03 electron. In our tests an imbalance of under 0.2 electron followed the gradient poorly.", "Where the asymmetry is near 1, Vzz's sign and axis say little.", "The remaining notes are on the crystal's structure and ground state.", "Spin–orbit coupling narrows the gap in r²SCAN little, if at all. In our tests on such compounds of Pb, Bi or Po, that gap was typically 20 to 30% narrower than HSE06's, which may itself be too wide."]}, "run_times": {"this_property": ["r²SCAN single point with electric field gradients (12 atoms, 180 k-points, 800 eV cutoff): 1.9 min on 4 vCPUs (AMD EPYC).", "r²SCAN single point (12 atoms, 180 k-points): 63 s on 4 vCPUs (AMD EPYC).", "Together these used 12 vCPU-minutes."]}}